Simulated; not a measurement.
{"material": "ZnO with Mg on 16.7% of the cation sites, as a (0001) film at +3% biaxial strain", "series": ["ZnO with 8 Mg on cation sites, in a cell of 48 formula units, as a film: the strain changes", "ZnO with n Mg on cation sites, in a cell of 48 formula units, as a film at +3% strain: the number n changes"], "method": "Plane-wave PAW DFT in our DFT code, with static nuclei, in a neutral periodic cell of 48 formula units, Zn40Mg8O48. Structures were searched with the learned potential PET-MAD, which also proposed the steps, and relaxed on r²SCAN+rVV10's forces at the k-point (¼, ¼, ¼). Values in r²SCAN, PBEsol and LDA are each relaxed again in that functional, on its own lattice, and HSE06's are single points on the r²SCAN+rVV10 structures. Energies, gaps and charges are taken on four k-points that include Γ, after a search for lower electronic states, which also tries spin in the main method, and in the others if the gap is narrow. A gap is between the last filled and the first empty level there, a defect's included. The smooth cutoff is centred at 570 eV, or 510 eV in HSE06. The film is a bulk cell with no surfaces, whose plane is held at this strain from the same composition's stress-free wurtzite phase (positive is tensile). Its height is free. The cations are in one fixed quasi-random arrangement. Coordinations are Hoppe's effective ones, with their weighted bond lengths. The dopants' and vacancies' sites aren't searched again in the reversed state, so it can differ in energy. Uniform reversal is a climbing elastic band on which the columns of atoms along c are held in step. The atoms are otherwise free. A barrier is its top over the starting state. That top wasn't tested for a second unstable direction, so a lower way may lie beside it. The polarisation is half the charge that a reversal moves along c, by Berry phases. Those phases, and the images' and the reversed state's energies, are at (¼, ¼, ¼). The steepest slope is the field along c at which the band's own path would run downhill throughout. Nothing is relaxed in a field, so it only estimates the intrinsic coercive field. Real films switch by nuclei and moving walls, at lower fields. The free path holds no atoms, and its barrier depends on the cell's size. It was searched with PET-MAD, on which its way between the saddles rests. The other methods have only the saddle that is highest in the main one.", "known_errors": ["The checks against measurements give mean differences, for r²SCAN+rVV10 unless another method is named. Our marks were set beforehand. A value's is in brackets, and changes between compositions or stresses have to be within 50% of their size, with 80% going the right way.", "The polarisation, against the remanent one of AlScN, AlBN, AlYN, AlGdN, GaScN and ZnMgO films: 7% off on 15 values (mark 10%); the changes are 37% off; 6 of 6 go the right way. This met our marks.", "The steepest slope of a uniform reversal's energy against its polarisation, in stress-free cells, against alloy films' coercive fields: 4.0 times as large on 9 values (mark 50%). This missed our marks. In clamped AlScN it's 6 times. Films switch by nuclei and moving walls.", "That slope's relative changes, against those of coercive fields: the changes are 39% off; 12 of 14 go the right way. This met our marks.", "Barriers have no measured values. Other dopants weren't checked, nor the effects of vacancies.", "VASP's r²SCAN+rVV10 differs by 1% on 6 barriers (of 228 meV per formula unit on average).", "In undoped crystals, on 24 barriers (of 409 meV per formula unit on average), the differences from the RPA are 3% for r²SCAN+rVV10, 4% for r²SCAN, 8% for PBEsol, 4% for LDA and 2% for HSE06.", "The free path is searched twice, the second time harder, and the lower sound one is kept. ", "Our DFT code warns that the Berry phases' mesh is coarse, but 2×2×4 k-points changed 7 polarisations by 0.2% at most.", "Another quasi-random arrangement of the dopants changed 12 uniform barriers by 4% on average, and 19 meV per formula unit at most."], "starting_state": {"r²SCAN+rVV10": {"a_A": 3.329, "c_A": 4.99, "c_over_a": 1.499, "mean_u": 0.3997, "least_and_most_buckling_of_a_column_A": [0.5, 0.51], "volume_per_cation_site_A3": 23.94, "by_element": {"Zn": {"coordination": 4.0, "bond_A": 1.989, "bader_charge_e": 1.28}, "Mg": {"coordination": 4.0, "bond_A": 1.983, "bader_charge_e": 1.74}, "O": {"coordination": 4.0, "bond_A": 1.988, "bader_charge_e": -1.36}}, "mean_stress_in_the_plane_GPa": 5.7}, "gap_eV": {"r²SCAN+rVV10": 1.64, "HSE06": 2.96}}, "uniform_reversal": {"by the layered hexagonal structure": {"motion": "Each buckled layer flattens, and buckles the other way.", "barrier_meV_per_formula_unit": {"r²SCAN+rVV10": 82.6, "r²SCAN": 89.5, "PBEsol": 91.4, "LDA": 94.7, "HSE06": 121.7}, "polarisation_uC_per_cm2": {"r²SCAN+rVV10": 69.9, "r²SCAN": 70.4, "PBEsol": 71.1, "LDA": 72.6}, "steepest_slope_as_a_field_there_and_back_MV_per_cm": {"r²SCAN+rVV10": [12.0, 12.0], "r²SCAN": [12.6, 12.7], "PBEsol": [12.8, 12.8], "LDA": [13.4, 13.4]}, "reversed_state's_energy_meV_per_formula_unit": {"r²SCAN+rVV10": -0.1, "r²SCAN": -0.1, "PBEsol": -0.1, "LDA": -0.1}, "r²SCAN+rVV10": {"anions'_mean_travel_against_the_cations_A": 1.001, "effective_charge_of_an_anion_over_that_travel_e": -2.09, "images": {"charge_switched_uC_per_cm2": [0.0, 5.8, 13.3, 23.2, 36.3, 51.9, 69.9, 87.9, 103.5, 116.4, 126.2, 133.9, 139.9], "energy_meV_per_formula_unit": [0.0, 4.3, 16.2, 33.8, 55.2, 74.3, 82.8, 74.4, 55.3, 34.2, 16.7, 4.5, -0.1], "largest_force_left_eV_per_A": 0.03}}, "top": {"r²SCAN+rVV10": {"a_A": 3.329, "c_A": 4.557, "c_over_a": 1.369, "mean_u": 0.4999, "least_and_most_buckling_of_a_column_A": [0.0, 0.0], "volume_per_cation_site_A3": 21.86, "by_element": {"Zn": {"coordination": 3.8, "bond_A": 1.961, "bader_charge_e": 1.3}, "Mg": {"coordination": 4.3, "bond_A": 1.981, "bader_charge_e": 1.74}, "O": {"coordination": 3.9, "bond_A": 1.965, "bader_charge_e": -1.38}}, "mean_stress_in_the_plane_GPa": -8.7}, "gap_eV": {"r²SCAN+rVV10": 1.93, "HSE06": 3.27}}}}, "lowest_free_path_found": {"search": "PET-MAD relaxed 10 paths, towards 1 reversed state. The one that was kept, by its r²SCAN+rVV10 top, began as the route by the layered hexagonal structure, taken by single columns. It has 11 high summits in PET-MAD, of which r²SCAN+rVV10 refined 3.", "barrier_meV_per_formula_unit": {"r²SCAN+rVV10": 48.4, "r²SCAN": 46.1, "PBEsol": 44.8, "LDA": 49.3, "HSE06": 48.3}, "r²SCAN+rVV10": {"barrier_eV_per_cell": 2.32, "barrier_over_the_lowest_uniform_one": 0.59, "columns_at_the_top": {"under a fifth of the way": 10, "on their way": 1, "over four fifths of the way": 13}}, "top": {"r²SCAN+rVV10": {"a_A": 3.329, "c_A": 4.98, "c_over_a": 1.496, "mean_u": 0.5153, "least_and_most_buckling_of_a_column_A": [-0.5, 0.5], "volume_per_cation_site_A3": 23.89, "by_element": {"Zn": {"coordination": 3.9, "bond_A": 1.979, "bader_charge_e": 1.29}, "Mg": {"coordination": 4.0, "bond_A": 1.978, "bader_charge_e": 1.74}, "O": {"coordination": 3.9, "bond_A": 1.979, "bader_charge_e": -1.36}}, "mean_stress_in_the_plane_GPa": 3.3}, "gap_eV": {"r²SCAN+rVV10": 1.67, "HSE06": 3.0}}}, "changes": {"from": "ZnO with Mg on 16.7% of the cation sites, as a (0001) film at 0% biaxial strain", "the barrier to uniform reversal by the layered hexagonal structure, in meV per formula unit": {"r²SCAN+rVV10": -143.0, "r²SCAN": -136.1, "PBEsol": -130.0, "LDA": -144.4, "HSE06": -138.9, "methods_agree_on_the_sign": "yes"}, "the barrier on the lowest free path found, in meV per formula unit": {"r²SCAN+rVV10": -15.7, "r²SCAN": -12.6, "PBEsol": -12.3, "LDA": -15.1, "HSE06": -6.2, "methods_agree_on_the_sign": "yes"}, "the polarisation that reverses by the layered hexagonal structure, in μC/cm²": {"r²SCAN+rVV10": -14.2, "r²SCAN": -13.2, "PBEsol": -13.1, "LDA": -14.0, "methods_agree_on_the_sign": "yes"}}, "r²SCAN+rVV10_structure_at_the_top_by_the_layered_hexagonal_structure": {"cell_A": [[9.986, 0.0, 0.0], [0.0, 11.53, 0.0], [0.0, 0.0, 9.114]], "fractional_positions": {"Zn": "0.9999 0.0001 0.9747; 0.1668 0.2495 0.9749; 0.9996 0.1668 0.2248; 0.1675 0.4171 0.2266; 0.9994 0.9999 0.4751; 0.1665 0.2501 0.4751; 0.9995 0.1677 0.7250; 0.1679 0.4169 0.7237; 0.0008 0.4996 0.9764; 0.1658 0.7510 0.9747; 0.0006 0.6672 0.2249; 0.1662 0.9167 0.2264; 0.0000 0.4993 0.4738; 0.1655 0.7510 0.4753; 0.0000 0.6665 0.7251; 0.1656 0.9169 0.7235; 0.3333 0.9999 0.9750; 0.5003 0.2500 0.9734; 0.3333 0.1671 0.2264; 0.5003 0.4165 0.2259; 0.5004 0.2499 0.4764; 0.3338 0.1661 0.7238; 0.3334 0.4991 0.9737; 0.4997 0.7506 0.9766; 0.4997 0.9161 0.2248; 0.5002 0.7509 0.4734; 0.5005 0.9159 0.7248; 0.8327 0.2502 0.9760; 0.6669 0.1661 0.2233; 0.6670 0.9993 0.4749; 0.8329 0.2496 0.4734; 0.6666 0.1663 0.7262; 0.8333 0.4177 0.7250; 0.6666 0.5002 0.9767; 0.8341 0.7500 0.9761; 0.8340 0.9162 0.2233; 0.6666 0.4996 0.4732; 0.8334 0.7499 0.4736; 0.6668 0.6668 0.7250; 0.8337 0.9162 0.7264", "Mg": "0.3335 0.0002 0.4749; 0.5006 0.4164 0.7236; 0.3327 0.6670 0.2261; 0.3334 0.4993 0.4771; 0.3326 0.6673 0.7241; 0.6666 0.9998 0.9747; 0.8331 0.4164 0.2247; 0.6659 0.6670 0.2248", "O": "0.0000 0.0005 0.2247; 0.1663 0.2501 0.2221; 0.0001 0.1667 0.4768; 0.1657 0.4161 0.4748; 0.9994 0.0007 0.7250; 0.1673 0.2500 0.7279; 0.9992 0.1670 0.9729; 0.1684 0.4169 0.9755; 0.0010 0.5008 0.2238; 0.1668 0.7502 0.2222; 0.0001 0.6661 0.4779; 0.1655 0.9166 0.4746; 0.9996 0.4989 0.7264; 0.1667 0.7506 0.7277; 0.9999 0.6663 0.9720; 0.1678 0.9180 0.9752; 0.3335 0.0001 0.2380; 0.5003 0.2511 0.2235; 0.3332 0.1680 0.4736; 0.5014 0.4161 0.4883; 0.3332 0.9993 0.7119; 0.5001 0.2487 0.7261; 0.3337 0.1652 0.9765; 0.4989 0.4174 0.9611; 0.3353 0.5000 0.2375; 0.4983 0.7503 0.2239; 0.3327 0.6677 0.4749; 0.5022 0.9171 0.4766; 0.3333 0.5014 0.7131; 0.5008 0.7486 0.7261; 0.3329 0.6649 0.9753; 0.4977 0.9170 0.9731; 0.6664 0.9992 0.2119; 0.8333 0.2490 0.2267; 0.6664 0.1647 0.4744; 0.8331 0.4167 0.4627; 0.6671 0.9997 0.7377; 0.8325 0.2521 0.7226; 0.6668 0.1674 0.9751; 0.8336 0.4167 0.9868; 0.6646 0.4992 0.2231; 0.8343 0.7500 0.2268; 0.6662 0.6663 0.4631; 0.8322 0.9171 0.4754; 0.6688 0.5013 0.7267; 0.8321 0.7494 0.7228; 0.6668 0.6673 0.9867; 0.8343 0.9158 0.9742"}}, "run_times": ["one route's r²SCAN+rVV10 relaxations and elastic bands in our DFT code, with starts and steps from PET-MAD (96 atoms): 1,340 s on 8 vCPUs (Intel Xeon).", "a search for paths with PET-MAD, and its r²SCAN+rVV10 saddles in our DFT code, 2 runs (96 atoms): 2,782 to 6,256 s each on 8 vCPUs (AMD EPYC).", "r²SCAN+rVV10 single points in our DFT code, with a search for lower electronic states and Bader charges (96 atoms): 566 s on 8 vCPUs (Intel Xeon).", "the phases, bands and saddle relaxed again in r²SCAN, in our DFT code, with steps from PET-MAD (96 atoms): 1,100 s on 8 vCPUs (Intel Xeon).", "r²SCAN single points in our DFT code, with a search for lower electronic states (96 atoms): 370 s on 8 vCPUs (Intel Xeon).", "the phases, bands and saddle relaxed again in PBEsol, in our DFT code, with steps from PET-MAD (96 atoms): 339 s on 8 vCPUs (AMD EPYC).", "PBEsol single points in our DFT code, with a search for lower electronic states (96 atoms): 68 s on 8 vCPUs (AMD EPYC).", "the phases, bands and saddle relaxed again in LDA, in our DFT code, with steps from PET-MAD (96 atoms): 332 s on 8 vCPUs (AMD EPYC).", "LDA single points in our DFT code, with a search for lower electronic states (96 atoms): 100 s on 8 vCPUs (AMD EPYC).", "HSE06 single points in our DFT code, with a search for lower electronic states (96 atoms): 2,126 s on 16 vCPUs (Intel Xeon).", "r²SCAN+rVV10 single points in our DFT code, with a search for lower electronic states and Berry phases (96 atoms): 250 s on 8 vCPUs (Intel Xeon).", "r²SCAN single points in our DFT code, with a search for lower electronic states and Berry phases (96 atoms): 275 s on 8 vCPUs (Intel Xeon).", "PBEsol single points in our DFT code, with a search for lower electronic states and Berry phases (96 atoms): 188 s on 8 vCPUs (AMD EPYC).", "LDA single points in our DFT code, with a search for lower electronic states and Berry phases (96 atoms): 140 s on 8 vCPUs (AMD EPYC)."]}